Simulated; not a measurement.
{"formula": "LaBi3Te6", "space_group": "P2_1/m", "property": "band gap", "method": {"name": "HSE06, without phonons or spin–orbit coupling, but for the values that name the coupling", "program": "dft", "known_error": "In our tests on 56 compounds of Tl, Pb or Bi, HSE06 without spin–orbit coupling missed the measured gap by 0.5 eV on average, and was usually too wide."}, "notes": ["The change that spin–orbit coupling makes to the gap is from HSE06 made self-consistent with it.", "The gap with the coupling is the one to compare with measurement.", "In our tests on 16 gaps under 4 eV, HSE06 with the coupling was 0.2 eV narrower than measured on average, and it can be 1 eV narrower in an ionic crystal.", "Coordinates of k are in the reciprocal axes of the conventional cell.", "The remaining notes are on the crystal's structure and ground state.", "The ground state's band edges weren't searched for again with spin–orbit coupling, so its gap with that may be too wide. The ground state's two gaps alone don't show whether spin–orbit coupling has inverted the bands."], "caution": "Some of these results are doubtful; see the notes after them.", "values": {"band_gap_eV": 1.13, "gap_type": "direct", "valence_top_at": "zone-boundary point k = (0, 0, 0.5)", "conduction_bottom_at": "zone-boundary point k = (0, 0, 0.5)", "least_direct_gap_eV": 1.13, "band_gap_with_spin_orbit_eV": 0.21, "gap_type_with_spin_orbit": "indirect", "least_direct_gap_with_spin_orbit_eV": 0.39}, "structure": {"cell": {"a": 13.141, "b": 4.403, "c": 13.132, "beta": 110.34}, "sites": [["La", "2e", 0.1959, 0.25, 0.0437], ["Bi", "2e", 0.3423, 0.25, 0.4501], ["Bi", "2e", 0.6028, 0.25, 0.1483], ["Bi", "2e", 0.9598, 0.25, 0.6953], ["Te", "2e", 0.1217, 0.25, 0.4759], ["Te", "2e", 0.2342, 0.25, 0.8005], ["Te", "2e", 0.5626, 0.25, 0.3862], ["Te", "2e", 0.6011, 0.25, 0.9201], ["Te", "2e", 0.7577, 0.25, 0.7478], ["Te", "2e", 0.9721, 0.25, 0.1081]], "relaxed_in": "r²SCAN+rVV10", "starting_structure": "a calculated one from the Alexandria database"}, "ground_state": {"method": "r²SCAN+rVV10", "program": "dft", "energy_above_hull_meV_per_atom": 27, "band_gap_eV": 0.9, "band_gap_with_spin_orbit_eV": 0.11, "magnetic_order": "none"}, "notes_on_the_results": {"notes": ["In so narrow a gap the coupling may have inverted the bands, which this calculation doesn't check."]}, "run_times": {"this_property": ["HSE06 single point with band energies, 3 runs (20 atoms): from 33 s (8 k-points, bands at 5 k-points) to 43 s (18 k-points, bands at 5 k-points) on 32 vCPUs (AMD EPYC), summing to 1.9 min.", "HSE06+SOC single point with band energies, 4 runs (20 atoms, 15 k-points): from 3.2 min (bands at 2 k-points) to 9.8 min (bands at 14 k-points) on 32 vCPUs (AMD EPYC), summing to 29 min.", "Together these used 16 vCPU-hours."]}}